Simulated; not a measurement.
{"series": "RhO(chd)* → Rh(chd)* + O* (chd is 1,3-cyclohexadiene, C6H8), on the clean faces of conductors", "what_changes": "the face", "about": "These values are gathered from the members' own records, and the series may have further members that aren't given here. A pair of members is compared in the methods that have both. The methods disagree on it if two put it in opposite orders, each by more than any stated margin, and it's otherwise too close to tell if one is within that margin. Signs are counted likewise. A percentage is null where the mean size is within the margin. Agreement between methods doesn't show that they're right.", "quantities": [{"quantity": "the reaction's energy, in eV", "methods_and_checks": ["Plane-wave PAW DFT. rev-vdW-DF2 made the structures and vibrations, from starts that learned potentials proposed, and r²SCAN+rVV10, optB88-vdW and RPBE are single points on those structures. optB88-vdW is close kin to rev-vdW-DF2, so their agreement shows little, and RPBE has no dispersion, so it binds large fragments too weakly. A star marks what is adsorbed. Each fragment is alone in its cell on a clean face, where a film that grows is crowded and rough. Energies are electronic, with no zero-point energy unless they say so. Against 9 binding energies of H, O and small molecules on Ru, Rh and Ir, derived from measurements, the mean absolute error was 0.33 eV (29% of the mean size) in rev-vdW-DF2, 0.49 (43%) in r²SCAN+rVV10, 0.33 (29%) in optB88-vdW and 0.29 (25%) in RPBE. In rev-vdW-DF2, all of them were too strong. RPBE's error is mostly that of NH₃ and two alkanes, which it binds too weakly or not at all. In rev-vdW-DF2, 7 differences between them of over 0.2 eV (0.61 on average) were 25% off, and 100% had the right sign. So rev-vdW-DF2 missed our pass mark (0.2 eV and 25%, with differences under 50% off and 85% right in sign). Trends between faces are barely tested. No measured case had a halogen, a precursor or a large ligand, or was on Mo or a compound. In all 26 whole reactions that were checked against tabulated enthalpies (of metal halides, carbonyls and RuO₄), all four methods put the way from the gaseous precursor to the film too far uphill, by a mean 1.6 to 1.9 eV a molecule (47% to 57% of the mean size). Their spread doesn't show this error, and how it's shared among the steps is unknown."], "members": [{"member": "Rh(100)", "rev-vdW-DF2": -0.08, "r²SCAN+rVV10": -0.09, "optB88-vdW": -0.07, "RPBE": -0.11}, {"member": "Rh(111)", "rev-vdW-DF2": -0.15, "r²SCAN+rVV10": -0.11, "optB88-vdW": -0.15, "RPBE": -0.41}, {"member": "Rh(211)", "note": "RhO(chd)* has a ring that lies on the slab, and holds its Rh by only one carbon, so it's well on the way to splitting.", "rev-vdW-DF2": -0.38, "r²SCAN+rVV10": -0.38, "optB88-vdW": -0.38, "RPBE": -0.47}], "agreement": {"margin": 0.05, "all methods but RPBE": {"on_each_member's_sign": {"agree": 3, "disagree": 0}, "on_each_pair's_order": {"agree": 2, "disagree": 0, "too_close_to_tell": 1}}, "all methods": {"on_each_member's_sign": {"agree": 3, "disagree": 0}, "on_each_pair's_order": {"agree": 2, "disagree": 0, "too_close_to_tell": 1}}, "r²SCAN+rVV10 against rev-vdW-DF2": {"on_each_member's_sign": {"agree": 3, "disagree": 0}, "on_each_pair's_order": {"agree": 2, "disagree": 0, "too_close_to_tell": 1}, "mean_difference": 0.01, "mean_absolute_difference_as_percent_of_the_mean_size": 8.2, "mean_absolute_difference_in_changes_between_members_as_percent_of_their_mean_size": 16.7}, "optB88-vdW against rev-vdW-DF2": {"on_each_member's_sign": {"agree": 3, "disagree": 0}, "on_each_pair's_order": {"agree": 3, "disagree": 0}, "mean_difference": 0.00333, "mean_absolute_difference_as_percent_of_the_mean_size": 1.6, "mean_absolute_difference_in_changes_between_members_as_percent_of_their_mean_size": 3.3}, "RPBE against rev-vdW-DF2": {"on_each_member's_sign": {"agree": 3, "disagree": 0}, "on_each_pair's_order": {"agree": 3, "disagree": 0}, "mean_difference": -0.127, "mean_absolute_difference_as_percent_of_the_mean_size": 62.3, "mean_absolute_difference_in_changes_between_members_as_percent_of_their_mean_size": 76.7}}}, {"quantity": "the barrier, as the rise from the reactants to the highest of them, the top and the products, in eV", "methods_and_checks": ["Plane-wave PAW DFT. rev-vdW-DF2 made the structures and vibrations, from starts that learned potentials proposed, and r²SCAN+rVV10, optB88-vdW and RPBE are single points on those structures. optB88-vdW is close kin to rev-vdW-DF2, so their agreement shows little, and RPBE has no dispersion, so it binds large fragments too weakly. A star marks what is adsorbed. Each fragment is alone in its cell on a clean face, where a film that grows is crowded and rough. Energies are electronic, with no zero-point energy unless they say so. Against 15 barriers of small molecules on Ru, Rh, Ir and NiAl, derived from measurements (three are those of functionals that match molecular beams, one of them RPBE), the mean absolute error was 0.41 eV (46% of the mean size) in rev-vdW-DF2, 0.50 (55%) in r²SCAN+rVV10, 0.35 (39%) in optB88-vdW and 0.16 (18%) in RPBE. On average rev-vdW-DF2 put the 7 from the gas 0.56 eV (77%) too low, the 5 splittings on the surface 0.29 eV (31%) too low and the 3 recombinations 0.28 eV (22%) too high. In rev-vdW-DF2, 29 differences between them of over 0.2 eV (0.87 on average) were 58% off, and 86% had the right sign. So rev-vdW-DF2 missed our pass mark (0.2 eV and 25%, with differences under 50% off and 85% right in sign). RPBE met it. Trends between faces are barely tested. No measured case had a halogen, a precursor or a large ligand, or was on Mo or a silicide. In all 26 whole reactions that were checked against tabulated enthalpies (of metal halides, carbonyls and RuO₄), all four methods put the way from the gaseous precursor to the film too far uphill, by a mean 1.6 to 1.9 eV a molecule (47% to 57% of the mean size). Their spread doesn't show this error, and how it's shared among the steps is unknown."], "members": [{"member": "Rh(100)", "rev-vdW-DF2": 0.21, "r²SCAN+rVV10": 0.21, "optB88-vdW": 0.21, "RPBE": 0.22}, {"member": "Rh(111)", "rev-vdW-DF2": 0.09, "r²SCAN+rVV10": 0.08, "optB88-vdW": 0.08, "RPBE": 0.0}, {"member": "Rh(211)", "note": "RhO(chd)* has a ring that lies on the slab, and holds its Rh by only one carbon, so it's well on the way to splitting.", "rev-vdW-DF2": 0.15, "r²SCAN+rVV10": 0.14, "optB88-vdW": 0.13, "RPBE": 0.21}], "agreement": {"margin": 0.05, "all methods but RPBE": {"on_each_member's_sign": {"agree": 3, "disagree": 0}, "on_each_pair's_order": {"agree": 2, "disagree": 0, "too_close_to_tell": 1}}, "all methods": {"on_each_member's_sign": {"agree": 2, "disagree": 0, "too_close_to_tell": 1}, "on_each_pair's_order": {"agree": 1, "disagree": 0, "too_close_to_tell": 2}}, "r²SCAN+rVV10 against rev-vdW-DF2": {"on_each_member's_sign": {"agree": 3, "disagree": 0}, "on_each_pair's_order": {"agree": 3, "disagree": 0}, "mean_difference": -0.00667, "mean_absolute_difference_as_percent_of_the_mean_size": 4.4, "mean_absolute_difference_in_changes_between_members_as_percent_of_their_mean_size": 8.3}, "optB88-vdW against rev-vdW-DF2": {"on_each_member's_sign": {"agree": 3, "disagree": 0}, "on_each_pair's_order": {"agree": 2, "disagree": 0, "too_close_to_tell": 1}, "mean_difference": -0.01, "mean_absolute_difference_as_percent_of_the_mean_size": 6.7, "mean_absolute_difference_in_changes_between_members_as_percent_of_their_mean_size": 16.7}, "RPBE against rev-vdW-DF2": {"on_each_member's_sign": {"agree": 2, "disagree": 0, "too_close_to_tell": 1}, "on_each_pair's_order": {"agree": 2, "disagree": 0, "too_close_to_tell": 1}, "mean_difference": -0.00667, "mean_absolute_difference_as_percent_of_the_mean_size": 35.6, "mean_absolute_difference_in_changes_between_members_as_percent_of_their_mean_size": 125.0}}}]}